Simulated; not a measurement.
{"formula": "La4Ni3O10", "space_group": "Cmce", "property": "sound speeds, the Debye temperature, and rough estimates of the thermal conductivity", "method": {"name": "Christoffel's equation for sound, starting from the crystal as relaxed in optB86b-vdW", "program": "VASP 6.6.1", "in_general": "The elastic constants, from strained cells in the ground state's own method, give the speeds and the Debye temperature. Cahill's model gives the conductivity of a glass, and Slack's formula a rough one for the crystal, with no scattering calculated and the anharmonicity guessed from Poisson's ratio. In our test on 51 measured crystals, with r²SCAN's elastic constants, Slack's was typically off by a factor of 2.6, either way. The ground state's own program gives the stresses. Our own scripts fit the elastic constants to them, and apply the published formulas.", "caveats": ["The ground state's runs didn't search the filling of the open d or f shell, so a state of lower energy, perhaps with a gap, may have been missed."]}, "values": {"longitudinal_sound_speed_of_a_polycrystal_in_km/s": null, "shear_sound_speed_of_a_polycrystal_in_km/s": null, "Debye_mean_of_the_sound_speeds_in_km/s": null, "highest_sound_speed_in_any_direction_in_km/s": null, "lowest_sound_speed_in_any_direction_in_km/s": null, "acoustic_impedance_of_a_polycrystal_in_MRayl": null, "Debye_temperature_from_the_elastic_constants_in_K": null, "least_lattice_thermal_conductivity_at_300_K_by_Cahill's_model_in_W/(m_K)": null, "lattice_thermal_conductivity_at_300_K_by_Slack's_formula_in_W/(m_K)": null}, "structure": {"cell": {"a": 5.389, "b": 27.705, "c": 5.456}, "sites": [["La", "8f", 0, 0.0673, 0.5003], ["La", "8f", 0, 0.1982, 0.4911], ["Ni", "4a", 0, 0, 0], ["Ni", "8f", 0, 0.1392, 0.9982], ["O", "8e", 0.25, 0.0068, 0.25], ["O", "8e", 0.25, 0.1339, 0.25], ["O", "8e", 0.25, 0.3556, 0.25], ["O", "8f", 0, 0.0696, 0.9538], ["O", "8f", 0, 0.2159, 0.0306]], "relaxed_in": "optB86b-vdW", "starting_structure": "a measured one from the Crystallography Open Database"}, "notes_on_the_results": {"notes": ["Sound, from the elastic constants by VASP's optB86b-vdW: not settled, since a strained cell's calculation failed."]}, "run_times": {"this_calculation": ["The learned potential PET-OMat, finite-difference Hessian to precondition DFT's relaxation (34 atoms): 15 s on 4 vCPUs (AMD EPYC).", "VASP, optB86b-vdW relaxation in a fixed cell for the elastic constants, unfinished (34 atoms, 9×9×9 k-mesh, spin-polarised): 5.0 h on 32 vCPUs (AMD EPYC).", "Together these used 160 vCPU-hours."]}}